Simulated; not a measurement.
{"step": "CH2C(O)N* → CH2* + NCO*", "face": "Cu(111)", "about": "Part of a network of reactions for the thermal atomic layer deposition of Cu on itself. The slab was cut from the crystal at rev-vdW-DF2's lattice (a = 3.608 Å), and is 6.2 Å thick, with its lowest 50% of atoms held. In rev-vdW-DF2's tests of this slab with Cl, CO and an adatom, a finer k-mesh than the energies' moved an energy of adsorption by up to 0.02 eV (1.4%), a wider cell (where the site was the same) by 0.03 eV (2.2%), and more held layers by 0.04 eV (3.0%), where the percentages are of those energies' mean size.", "method": "Plane-wave PAW DFT in our DFT code. rev-vdW-DF2 made the structures and vibrations, from starts that learned potentials proposed, and r²SCAN+rVV10, optB88-vdW and RPBE are single points on those structures. optB88-vdW is close kin to rev-vdW-DF2, so their agreement shows little, and RPBE has no dispersion, so it binds large fragments too weakly. A star marks what is adsorbed. Each fragment is alone in its cell on a clean face, where a film that grows is crowded and rough. Energies are electronic, with no zero-point energy unless they say so. The slab is Cu64, with its lowest 32 atoms held, in a cell of 0.90 nm² by 22.5 Å, with a dipole correction. Its k-mesh is 2×2 shifted for structures and 4×4 shifted for energies, which are extrapolated from a Gaussian smearing of 0.2 eV. Each energy had a search for lower electronic states. rev-vdW-DF2's also tested for a magnet, and the other methods have spin only where it found one. Wavenumbers are with the slab held still, so by the reduced mass the stretch of a bond to one of its atoms is too low, by up to about half where that atom is much the lighter. Reactants and products are each at their lowest found, and apart, from runs that aren't among those timed here. Atoms count as bonded within 1.22 times the sum of their covalent radii plus 0.1 Å, and hollows of different stacking aren't told apart.", "search": "The learned potential PET-MAD began 18 scans and 40 guesses with the bonds half made, and refined the lowest, which it also tried at 24 other places. Another learned potential climbed from 32 copies of the lowest tops. DFT tried 3 of the lowest paths, and a lower one may exist. Moves between sites and conformers are taken to be faster than the step. One calculator jumped between all these structures, which is the likely cause of any warning on its trajectory's energy.", "known_errors": ["Against 15 barriers of small molecules on Ru, Rh, Ir and NiAl, derived from measurements (three are those of functionals that match molecular beams, one of them RPBE), the mean absolute error was 0.41 eV (46% of the mean size) in rev-vdW-DF2, 0.50 (55%) in r²SCAN+rVV10, 0.35 (39%) in optB88-vdW and 0.16 (18%) in RPBE. On average rev-vdW-DF2 put the 7 from the gas 0.56 eV (77%) too low, the 5 splittings on the surface 0.29 eV (31%) too low and the 3 recombinations 0.28 eV (22%) too high. In rev-vdW-DF2, 29 differences between them of over 0.2 eV (0.87 on average) were 58% off, and 86% had the right sign. So rev-vdW-DF2 missed our pass mark (0.2 eV and 25%, with differences under 50% off and 85% right in sign). RPBE met it. Trends between faces are barely tested. No measured case had a halogen, a precursor or a large ligand, or was on Mo or a silicide.", "A random 162 steps were searched again on PET-MAD alone, about three times as hard and from another seed. In rev-vdW-DF2 its top was over 0.1 eV lower (about 14% of a typical barrier) in 24, and that much higher in 11. Only 10 of the lower ones were converged saddles that lead to the products, and those were at most 0.5 eV lower.", "As a test of the program alone, VASP made r²SCAN+rVV10 single points on the same structures for 1099 steps of smaller fragments without spin. Its barriers differed from our DFT code's by a mean 0.004 eV (0.6% of their mean size), and by at most 0.03."], "outcome": "The top is a saddle that was converged on DFT's forces, with a negative curvature along its mode. DFT relaxations from its two sides gave the structures before and after it. Those could stop at 0.05 eV/Å, so either may be a shelf and no true minimum.", "top_above_the_reactants_eV": {"rev-vdW-DF2": 0.78, "r²SCAN+rVV10": 0.84, "optB88-vdW": 0.8, "RPBE": 0.6, "range": "0.24 eV, 32% of their mean size (0.06 eV without RPBE)"}, "reaction_energy_eV": {"rev-vdW-DF2": -0.2, "r²SCAN+rVV10": -0.21, "optB88-vdW": -0.22, "RPBE": -0.51, "range": "0.31 eV, 109% of their mean size (0.02 eV without RPBE)", "signs": "agree"}, "rates": {"about": "By transition-state theory, at kT/h over the highest in free energy of the top and the two sides, with no tunnelling, diffusion or count of equivalent paths. Where two fragments meet, a constant is per site, and is to be multiplied by both coverages. The adsorbate's atoms vibrate harmonically on a rigid slab, with imaginary modes and those under 50 cm⁻¹ raised to that, which understates the entropy of what is loosely bound.", "°C": [200, 300, 400], "forward": {"rev-vdW-DF2_zero_point_change_to_the_top_eV": -0.11, "rev-vdW-DF2_prefactor_over_the_top_at_300_°C_per_s": "3.7e+13", "log10_rate_constant_per_s": {"rev-vdW-DF2": [6.4, 7.7, 8.7], "r²SCAN+rVV10": [5.7, 7.2, 8.2], "optB88-vdW": [6.1, 7.5, 8.5], "RPBE": [8.3, 9.3, 10.0], "range": [2.6, 2.1, 1.8], "range_without_RPBE": [0.7, 0.5, 0.5]}}, "backward": {"rev-vdW-DF2_zero_point_change_to_the_top_eV": 0.0, "rev-vdW-DF2_prefactor_over_the_top_at_300_°C_per_s": "6.8e+11", "log10_rate_constant_per_s": {"rev-vdW-DF2": [1.4, 3.2, 4.5], "r²SCAN+rVV10": [0.7, 2.6, 4.0], "optB88-vdW": [1.0, 2.8, 4.2], "RPBE": [0.0, 2.1, 3.5], "range": [1.4, 1.1, 1.0], "range_without_RPBE": [0.7, 0.6, 0.5]}}}, "in_rev-vdW-DF2": {"apart": {"CH2C(O)N*": "C to 1 Cu (×2); N to 3 Cu; O to 1 Cu", "CH2*": "C to 3 Cu", "NCO*": "N to 3 Cu"}, "along_the_path": {"before": {"eV_against_the_top_on_the_structures_mesh": -0.56, "parting_C1–C4_Å": 1.53, "bonded": "C to 2 Cu; C to 1 Cu; N to 3 Cu"}, "top": {"eV_against_the_top_on_the_structures_mesh": 0.0, "parting_C1–C4_Å": 2.06, "bonded": "C to 3 Cu; C to 1 Cu; N to 3 Cu"}, "after": {"eV_against_the_top_on_the_structures_mesh": -0.83, "parting_C1–C4_Å": 3.51, "bonded": "C to 3 Cu; N to 3 Cu"}}, "at_the_top": {"bonds_to_the_slab_Å": {"C1–Cu(s)": [2.06, 2.11, 2.14], "C4–Cu(s)": [2.33], "N5–Cu(s)": [1.94, 1.95, 2.15]}, "own_bonds_Å": {"C1–H2": 1.1, "C1–H3": 1.12, "C4–N5": 1.3, "C4–O6": 1.19}, "bader_charge_e": -1.12, "bader_charges_e": {"C1": -0.51, "H2": 0.07, "H3": 0.04, "C4": 1.55, "N5": -1.19, "O6": -1.08}, "work_function_eV": {"clean": 5.02, "with_it": 5.46}, "d_band_centre_of_the_bonded_atoms_when_clean_eV": -2.44, "largest_move_of_a_slab_atom_Å": 0.14, "wavenumbers_cm-1": "471i 58 133 182 245 267 331 424 503 520 556 741 806 1116 1284 1851 2812 2960", "structure_Å": "C1 0.00 0.00 1.55; H2 -0.15 -0.82 2.27; H3 0.80 0.65 1.98; C4 -1.28 1.45 2.26; N5 -1.28 2.37 1.34; O6 -1.69 1.13 3.33; Cu(s) 0.03 -1.50 0.07; Cu(s) -1.30 0.63 0.08; Cu(s) 1.34 0.66 0.02; Cu(s) -2.64 2.96 0.10; Cu(s) 0.06 2.96 0.06"}}, "run_times": ["a search for a fragment's poses with the learned potential PET-MAD (70 atoms): 506 s on 16 vCPUs (Intel Xeon).", "a search for a step's saddles with the learned potential PET-MAD (70 atoms): 1,017 s on 16 vCPUs (Intel Xeon).", "rev-vdW-DF2 search for a saddle and its ends in our DFT code, with the learned potential PET-MAD choosing the steps (70 atoms): 530 s on 16 vCPUs (AMD EPYC).", "rev-vdW-DF2 relaxation of a slab in our DFT code (64 atoms): 33 s on 16 vCPUs (AMD EPYC).", "rev-vdW-DF2 single point on a slab in our DFT code, with a search for lower electronic states, 3 runs (64 to 70 atoms): 61 to 735 s each on 16 vCPUs (AMD EPYC, Intel Xeon).", "r²SCAN+rVV10 single point on a slab in our DFT code, with a search for lower electronic states, 2 runs (64 to 70 atoms): 156 to 549 s each on 16 vCPUs (AMD EPYC, Intel Xeon).", "optB88-vdW single point on a slab in our DFT code, with a search for lower electronic states, 2 runs (64 to 70 atoms): 51 to 86 s each on 16 vCPUs (AMD EPYC).", "RPBE single point on a slab in our DFT code, with a search for lower electronic states, 2 runs (64 to 70 atoms): 42 to 77 s each on 16 vCPUs (AMD EPYC, Intel Xeon).", "searches for saddles and their ends with a learned potential, and not DFT (70 atoms): 14 s on one shared H100.", "rev-vdW-DF2 force constants of an adsorbate by finite differences in our DFT code (70 atoms): 1,474 s on 16 vCPUs (Intel Xeon)."]}